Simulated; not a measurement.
{"film": "amorphous In–Ga oxide (In:Ga = 2:1)", "defect": "an added H₂ molecule", "series": "H₂ molecules in amorphous In–Ga oxide (In:Ga = 2:1), from site to site", "method": "Plane-wave PAW DFT in our DFT code, at the one k-point (¼, ¼, ¼) and at the film's own fixed lattice. r²SCAN found the structures, with the middle of a smooth cutoff at 330 eV in the searches and then at 540 eV. HSE06, DD-PBE0 and HISS are single points at those structures, at 510 eV. DD-PBE0 has 1/ε∞ = 0.259 of exact exchange, by the film's calculated ε∞, and HISS is a double range-separated hybrid. An even number of electrons was relaxed without spin, and then tested for a lower magnetic state in r²SCAN, but in the hybrids only at saddles with a narrow gap. \"HSE06, relaxed\" is no single point, but has each structure converged again in HSE06. At each charge DFT relaxed starting structures about the site, and for a full shell that stayed there a learned potential proposed more. The lowest form at the site was taken, which needn't be the lowest in the cell. Where hops were searched, it then settled, step by step, into any lower minimum that it reaches with its electrons kept, either over less than 0.2 eV or, if that minimum is no hop away, by a way no higher than its lowest hop. Values are for the settled form unless they say otherwise. Only intact H₂ was searched, and a split pair may lie lower. Its turning is treated as a harmonic vibration, which is crude in a wide void. A formation energy has the Fermi level at the conduction edge, counts O from ½O₂ and H from ½H₂ at rest, and has Kumagai and Oba's correction for a charge's images. A level (q/q′) is the Fermi level at which those charges tie. Levels are counted from the same method's conduction edge in the perfect cell, with its atoms at rest, so a negative one is in the gap and a positive one in the band. That edge is at Γ, from a 2×2×2 mesh. Electrons that spread over more than a quarter of the atoms are the band's, and give no value. Atoms' shares and charges, lengths and harmonic wavenumbers are r²SCAN's. A free energy adds the ideal gas and three modes for each atom that comes or goes, and no other change in the film's vibrations or edges. To see whether the glass itself had relaxed, each full shell's form was undone, with any missing O put back in the best of up to 25 holes. A form one hop away wasn't, and may include such a gain. It's the end of one of the lowest few hops, and others may end lower. In, Ga and Zn count as bonded to O within 2.65, 2.35 and 2.5 Å, and to H within 2.45, 2.2 and 2.25. A bond to O is broken or made if it passes that by 0.15 Å on both sides. Coordinates are in Å from the O, the vacant site, the H or the middle of two H.", "film's_making": "The film is modelled by 8 cubic, periodic and stoichiometric cells of 180 atoms, with no surface and no hydrogen of their own. A learned potential cooled each from a melt, at 10 K/ps from 1,900 to 700 K, at no pressure. r²SCAN relaxed the cells to zero pressure, though a cube keeps a shear stress of about 1 GPa, and aged them: it put a vacancy (neutral, and +2) or a proton at each O, or a hydride beside each metal atom, relaxed, undid that and relaxed again, and kept any form that was over 0.04 eV lower with no O–O or metal–metal bond. A wider search can still find lower ones. A sputtered or ALD film isn't made so, and its structure may differ.", "known_errors": "At 34 sites r²SCAN's search was repeated with twice the effort and another seed. Of their 60 forms, 49 kept their energy within 0.05 eV. Seven came out lower, by up to 0.4 eV (about 30% of r²SCAN's gap), and four higher, by up to 0.75. Forms in five compositions were relaxed again in cells eight times as large, in r²SCAN at the lower cutoff and with no new search. Some bare vacancies then gave their electrons to the band, and fell by 0.4 to 1.5 eV (30% of r²SCAN's gap or more), so the small cell can hold forms that a film wouldn't. They were all three neutral ones whose filled level lay within 0.3 eV of the conduction edge, three of 13 from there to 0.7, and seven of nine at +1 within 0.6, but none of 13 deeper forms. With electrons kept at the defect, 39 levels moved by 0.05 eV (root mean square; 4% of that gap), and 81 formation energies by 0.06, but 20 others, in which more than five atoms move over 0.5 Å, by 0.18 (15%). At the same structures, 16 r²SCAN levels differed in VASP by 0.04 eV, and 40 formation energies by 0.07 (root mean squares; 3 and 5% of the gap). From each method's conduction edge, 29 levels lay on average 0.57 eV higher in r²SCAN than in the RPA with G₀W₀'s edge, and 0.40 higher in HSE06 (19 and 14% of G₀W₀'s gap). DD-PBE0's and HISS's differed from the RPA's by 2 and 5% of it (root mean squares), though their gaps are 17% wider.", "lab_check": "We found no measured energy of H₂ in such a film, so that is unchecked. In crystalline ZnO, r²SCAN's harmonic H–H stretch was 1.4% under the one that measured lines imply.", "cell": {"atoms": "In48 Ga24 O108", "side_Å": 13.2, "film's_density_g/cm³": 6.44}, "site": "cell 5, site 177, an O that was chosen beside its cell's widest void", "cell's_gap_eV": {"r²SCAN": 1.41}, "charges": [{"charge": "0", "starting_structures": "33, of which 9 went to another place or bonding", "hydrogen_is": "H₂", "hydrogen": [{"nearest_O_Å": 2.423, "other_H_Å": 0.745, "Bader_charge_e": -0.01}, {"nearest_O_Å": 2.284, "other_H_Å": 0.745, "Bader_charge_e": -0.01}], "from_the_chosen_site_Å": 2.66, "film's_change": {"furthest_move": "O by 0.55 Å", "move_over_0.5_Å": "1 O", "bonds_broken": "2 In–O", "bonds_made": "2 In–O"}, "atoms_within_3.5_Å_xyz": "H 0.14 0.31 -0.15; H -0.14 -0.31 0.15; O -1.19 0.94 -2.08; O -0.60 -2.33 1.12; O -2.57 0.69 0.27; O 0.06 0.18 2.67; In -1.24 1.69 1.67; Ga 2.58 -0.51 -0.56; Ga 0.69 -1.50 2.21; O 1.90 0.74 -1.88; O 2.09 -1.60 0.92; In 0.30 -0.29 -2.76; O 0.17 2.78 0.54; Ga -2.55 -0.21 -1.38; O 1.43 -1.91 -1.70; O -1.41 -1.62 -2.02; O 2.75 1.08 0.50; In -0.11 -2.98 -0.74; In 1.90 2.59 -0.81", "H's_wavenumbers_cm⁻¹": [4317, 626, 612, 503, 393, 315], "formation_energy_eV": {"r²SCAN": 0.26}, "to_add_for_a_free_energy_eV": {"for its H, against 0.05 bar of H₂": {"100 °C": 0.63, "250 °C": 0.84, "400 °C": 1.06}}}], "notes": ["HSE06's relaxation of the perfect film moved an atom by 0.6 Å, so its formation energies may include a change of the film's own."], "note_on_the_runs": "A run of rough relaxations has up to four, with the time of all and the steps of the longest.", "run_times": ["rough r²SCAN relaxations of a search, in our DFT code, 11 runs (180 to 182 atoms): 36 to 660 s each on 8 vCPUs (AMD EPYC).", "relaxations with a learned potential, and not DFT (182 atoms): 9 s on one shared H100.", "r²SCAN relaxation and single point, in our DFT code, 3 runs (180 to 182 atoms): 265 to 347 s each on 8 vCPUs (AMD EPYC, Intel Xeon).", "single points in HSE06, DD-PBE0, HISS, with the search for lower states, in our DFT code (182 atoms): 760 s on 16 vCPUs (AMD EPYC).", "HSE06 relaxation and single point, in our DFT code (182 atoms): 26 s on one H100.", "r²SCAN force constants by finite differences, in our DFT code (182 atoms): 359 s on 8 vCPUs (AMD EPYC).", "the molecule H₂ in each method, in our DFT code (2 atoms): 61 s on one H200.", "single points in HSE06, DD-PBE0, HISS, with the search for lower states, in our DFT code (180 atoms): 40 s on one H200.", "HSE06 relaxation and single point, in our DFT code (180 atoms): 22 s on one H200.", "single points in r²SCAN, HSE06, DD-PBE0, HISS, with the search for lower states, in our DFT code (180 atoms): 133 s on one H200.", "single points in HSE06, with the search for lower states, in our DFT code (180 atoms): 39 s on one H200."]}